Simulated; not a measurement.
{"formula": "RbTlBe2F6", "space_group": "Imma", "property": "electric field gradients and quadrupole couplings", "method": {"name": "r²SCAN", "program": "dft", "known_error": "In our tests on 74 crystals, 83 quadrupole couplings of various elements lay typically 10% from the measured ones, and within 25% four times in five, though small ones can be far off."}, "notes": ["The gradients are for atoms at rest. Vzz is the tensor's principal value of largest size. A coupling is the size of eQVzz/h, for the isotope's tabulated quadrupole moment Q (Stone, IAEA, INDC(NDS)-0833, 2021). A site's number counts its element's sites in the structure's order.", "Spin–orbit coupling is left out, which can move the gradients at and beside Tl. In our tests it moved some heavy elements' by next to nothing, and Bi's in Bi₂Se₃ by over half.", "We haven't compared a gradient at Tl with measurement, so the known error doesn't cover it.", "The remaining notes are on the crystal's structure and ground state.", "Without spin–orbit coupling, the gap in r²SCAN of a halide of Tl or Pb is typically about 10% too narrow.", "With spin–orbit coupling a gap in r²SCAN is usually too narrow, so it needn't be nearer the real one than the gap without."], "caution": "Some of these results are doubtful; see the notes after them.", "structure": {"cell": {"a": 7.134, "b": 10.972, "c": 7.76}, "sites": [["Rb", "4e", 0, 0.25, 0.2403], ["Tl", "4e", 0, 0.25, 0.7017], ["Be", "8f", 0.1631, 0, 0], ["F", "8h", 0, 0.0064, 0.8521], ["F", "16j", 0.2336, 0.1185, 0.4869]], "relaxed_in": "r²SCAN", "starting_structure": "a calculated one from the Alexandria database"}, "values": {"sites": {"Rb": {"Vzz_1e21_V_per_m2": -3.55, "asymmetry": 0.66, "Vzz_axis": "along b", "isotope": "87Rb", "quadrupole_coupling_size_MHz": 11.5, "highest_NQR_line_MHz": 6.14}, "Tl": {"Vzz_1e21_V_per_m2": -3.15, "asymmetry": 0.13}, "Be": {"Vzz_1e21_V_per_m2": -0.48, "asymmetry": 0.84, "isotope": "9Be", "quadrupole_coupling_size_MHz": 0.619, "highest_NQR_line_MHz": 0.343}, "F1": {"Vzz_1e21_V_per_m2": -5.07, "asymmetry": 0.64}, "F2": {"Vzz_1e21_V_per_m2": 5.55, "asymmetry": 0.37}}}, "ground_state": {"method": "r²SCAN", "program": "dft", "energy_above_hull_meV_per_atom": 48, "magnetic_order": "none"}, "notes_on_the_results": {"notes": ["Where the asymmetry is near 1, Vzz's sign and axis say little.", "The remaining notes are on the crystal's structure and ground state.", "The crystal's relaxation moved far from the starting structure.", "The crystal's relaxation began in space group C2/c with 20 atoms in the primitive cell, and ended within 0.03 Å of the higher symmetry of space group Imma."]}, "run_times": {"this_property": ["r²SCAN single point with electric field gradients (20 atoms, 144 k-points): 22 s on 4 vCPUs (Intel Xeon)."]}}